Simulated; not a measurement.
{"formula": "KGaBr4", "space_group": "R3c", "property": "surface energy and band edges", "of": {"face": "(1 0 -1 0)", "terminations": ["Br, with Br at 0.33 Å, K at 1.38 Å, Ga at 1.57 Å, Br (out of GaBr) at 2.72 Å, Br at 3.10 Å, Br at 3.75 Å and Br at 5.15 Å beneath it as cut", "Br, with Br at 1.00 Å, K at 1.40 Å, Ga (out of GaBr) at 1.66 Å, Br at 1.92 Å, Br at 3.19 Å, Br at 3.64 Å and Br at 4.57 Å beneath it as cut"]}, "method": {"name": "r²SCAN+rVV10 on a slab", "program": "dft"}, "notes": ["The cut isn't flat, but goes round some atoms.", "The cut breaks 8.4 K–Br (3.39 to 3.73 Å) bonds per nm², for the two new faces together.", "The slab's two sides differ, so its energy and stress are their means, and any pair of numbers is in the order of the terminations.", "The slab is bare and stoichiometric. A learned potential (PET-OMat) chose its cut and starting positions, from which r²SCAN+rVV10 relaxed it, with its middle held.", "The remaining notes are on the crystal's structure and ground state.", "The gap of a halide in r²SCAN+rVV10 is typically 25 to 35% too narrow, by our tests."], "caution": "Some of these results are doubtful; see the notes after them.", "structure": {"cell": {"a": 21.705, "c": 8.762}, "sites": [["K", "18b", 0.0077, 0.2116, 0], ["Ga", "18b", 0.0114, 0.2015, 0.517], ["Br", "18b", 0.0352, 0.12, 0.3968], ["Br", "18b", 0.0485, 0.4905, 0.3282], ["Br", "18b", 0.0662, 0.3884, 1.0015], ["Br", "18b", 0.1933, 0.4414, 0.3487]], "relaxed_in": "r²SCAN+rVV10", "starting_structure": "a calculated one from the Materials Project", "slab": {"atoms": 72, "thickness_A": 12.5, "surface_cell": {"a": 8.76, "b": 21.71, "gamma": 90.0}}}, "values": {"mean_surface_energy_J_per_m2": null, "ionisation_energy_eV": null, "electron_affinity_eV": null}, "ground_state": {"method": "r²SCAN+rVV10", "program": "dft", "energy_above_hull_meV_per_atom": 0, "magnetic_order": "none"}, "notes_on_the_results": {"notes": ["More than 3.5 Å below the face, neighbouring atoms move 0.6 Å against each other as the slab relaxes, so it may no longer be a piece of this crystal. So its figures are unreliable, and none is given as a value."], "on_the_method": {"known_error": "None applies, since it gives no value."}}, "run_times": {"this_property": ["The learned potential PET-OMat, first guess at the structure, which DFT may not use (36 atoms): 12 s on 4 vCPUs (AMD EPYC).", "The learned potential PET-OMat, screening and relaxations of candidate slabs, 5 runs: from 79 s (at most 128 atoms, 1 face) to 7.5 min (at most 128 atoms, 12 faces) on 16 vCPUs (AMD EPYC), summing to 16 min.", "r²SCAN+rVV10 relaxation in a fixed cell, 2 runs (36 atoms, 4 k-points, cell with vacuum): 2.1 min (6 steps) and 2.1 min (5 steps) on 4 vCPUs (Intel Xeon 6975P-C).", "r²SCAN+rVV10 relaxation in a fixed cell, 4 runs (cell with vacuum): from 31 s (72 atoms, 4 k-points, 4 steps) to 5.0 min (180 atoms, 2 k-points, 7 steps) on 16 vCPUs (AMD EPYC), summing to 8.1 min.", "r²SCAN+rVV10 relaxation in a fixed cell, 2 runs (2 k-points, cell with vacuum): 5 s (72 atoms, 5 steps) and 8 s (108 atoms, 6 steps) on one H100 GPU.", "r²SCAN+rVV10 single point, 9 runs: from 17 s (36 atoms, 2 k-points, cell with vacuum) to 4.2 min (36 atoms, 18 k-points) on 4 vCPUs, summing to 11 min.", "r²SCAN+rVV10 single point, 4 runs (cell with vacuum): from 37 s (72 atoms, 6 k-points) to 2.6 min (180 atoms, 3 k-points) on 16 vCPUs, summing to 5.9 min.", "r²SCAN+rVV10 single point, 6 runs (cell with vacuum): from 4 s (72 atoms, 3 k-points) to 8 s (180 atoms, 3 k-points) on one H100 GPU, summing to 32 s.", "r²SCAN+rVV10 single point with band energies, 3 runs (cell with vacuum): from 1.8 min (72 atoms, 6 k-points, bands at 17 k-points) to 14 min (180 atoms, 3 k-points, bands at 11 k-points) on 16 vCPUs (AMD EPYC), summing to 17 min.", "r²SCAN+rVV10 single point with band energies, 2 runs (36 atoms, bands at 1 k-point): 17 s (5 k-points) and 35 s (7 k-points) on 4 vCPUs.", "HSE06 single point (36 atoms, 5 k-points): 30 s on 32 vCPUs (AMD EPYC).", "HSE06 single point, 2 runs (36 atoms, 2 k-points, cell with vacuum): 40 to 51 s each on 16 vCPUs.", "Together these used 14 vCPU-hours and 45 s of an H100.", "These runs were for 7 cuts of its faces together."]}}